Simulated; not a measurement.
{"formula": "La2MgMoO6", "space_group": "P-1", "property": "surface energy and band edges", "of": {"face": "(0 0 1)", "terminations": ["2 O, with La at 0.19 Å beneath it as cut", "Mg, with 2 O at 0.91 Å beneath it as cut"]}, "method": {"name": "r²SCAN+U (U = 2.7 eV on Mo) on a slab", "program": "dft"}, "notes": ["The slab's two sides differ, so its energy and stress are their means, and any pair of numbers is in the order of the terminations.", "The slab is bare and stoichiometric. A learned potential (PET-OMat) chose its cut and starting positions, from which r²SCAN+U relaxed it, with its middle held.", "The remaining notes are on the crystal's structure and ground state.", "The gap in r²SCAN+U may be too narrow, but a U on Mo or W can also open a gap in a crystal that is really a metal.", "r²SCAN+U can choose the wrong magnetic order, or give one to a crystal that really has none."], "caution": "Some of these results are doubtful; see the notes after them.", "structure": {"cell": {"a": 5.607, "b": 5.604, "c": 5.598, "alpha": 90.17, "beta": 118.8, "gamma": 119.79}, "sites": [["La", "2i", 0.4898, 0.7377, 0.2357], ["Mg", "1a", 0, 0, 0], ["Mo", "1g", 0, 0.5, 0.5], ["O", "2i", 0.0138, 0.6993, 0.8088], ["O", "2i", 0.0888, 0.8392, 0.3488], ["O", "2i", 0.4966, 0.3063, 0.1987]], "relaxed_in": "r²SCAN+U (U = 2.7 eV on Mo)", "starting_structure": "a calculated one from the Alexandria database", "slab": {"atoms": 60, "thickness_A": 13.9, "surface_cell": {"a": 5.6, "b": 9.73, "gamma": 90.2}}}, "values": {"mean_surface_energy_J_per_m2": null, "ionisation_energy_eV": null, "electron_affinity_eV": null}, "ground_state": {"method": "r²SCAN+U", "program": "dft", "energy_above_hull_meV_per_atom": 0, "magnetic_order": "antiferromagnetic"}, "notes_on_the_results": {"notes": ["More than 3.5 Å below the face, neighbouring atoms move 0.5 Å against each other as the slab relaxes, so it may no longer be a piece of this crystal. So its figures are unreliable, and none is given as a value.", "The cut breaks 14.7 La–O (2.48 to 2.49 Å) and 11.0 Mg–O (2.05 to 2.10 Å) bonds per nm², besides 7.3 La–O (3.31 Å) contacts, for the two new faces together.", "In the slab, the orbitals that have a U started from the crystal's own filling. The free atoms were slightly shaken. Some or all of the outer Mo ions ended in another filling than the crystal's. The outer ions' other fillings weren't searched, and one may lie lower.", "The remaining notes are on the crystal's structure and ground state.", "Learned potentials relaxed some other structures of this formula and put them higher, and DFT didn't calculate them, so one may still be lower."], "on_the_method": {"known_error": "None applies, since it gives no value."}}, "run_times": {"this_property": ["The learned potential PET-OMat, first guess at the structure, which DFT may not use (20 atoms): 11 s on 4 vCPUs (AMD EPYC).", "The learned potential PET-OMat, screening and relaxations of candidate slabs, 3 runs (at most 96 atoms): from 94 s (1 face) to 4.5 min (12 faces) on 16 vCPUs (Intel Xeon), summing to 7.6 min.", "r²SCAN+U relaxation in a fixed cell, 11 runs (spin-polarised): from 37 s (20 atoms, 72 k-points, 5 steps) to 12 min (60 atoms, 6 k-points, cell with vacuum, 29 steps) on 16 vCPUs, summing to 52 min.", "r²SCAN+U single point, 14 runs (spin-polarised): from 11 s (20 atoms, 54 k-points) to 9.8 min (100 atoms, 12 k-points, cell with vacuum) on 16 vCPUs, summing to 41 min.", "r²SCAN+U single point with band energies, 3 runs (spin-polarised): from 10 s (20 atoms, 36 k-points, bands at 1 k-point) to 7.6 min (120 atoms, 6 k-points, bands at 17 k-points, cell with vacuum) on 16 vCPUs, summing to 15 min.", "HSE06 single point with band energies, 2 runs (20 atoms, 36 k-points, bands at 2 k-points, spin-polarised): 63 to 67 s each on 16 vCPUs.", "PBEsol+U single point, 2 runs (20 atoms, 12 k-points, spin-polarised): 7 to 8 s each on 4 vCPUs (AMD EPYC).", "PBEsol+U search for the lowest filling of the orbitals (20 atoms, 12 k-points, spin-polarised, light settings): 46 s on 4 vCPUs (AMD EPYC).", "HSE06 single point (80 atoms, 4 k-points, spin-polarised, cell with vacuum): 2.5 h on 32 vCPUs (AMD EPYC).", "Together these used 113 vCPU-hours.", "These runs were for 5 cuts of its faces together."]}}